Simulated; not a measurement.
{"title": "Inhibitor's displacement, on hydroxylated α-Al₂O₃(0001), with 15.3 bridging OH per nm²: first SiMe₃(NMe₂) binds at O–H and loses NMe₂ as HNMe₂; and in this step TiCl₄ displaces the grafted silyl group, which leaves with Cl", "sort": "inhibitor's displacement", "process": "Steps of this sort occur in area-selective deposition. These molecules and this surface are one of many combinations that were calculated for comparison, and need not be a working process.", "equation": "O–SiMe₃* + TiCl₄ → O–TiCl₃* + SiMe₃Cl", "notation": "A star marks what is bound to the surface. The atoms before a grafted atom count the surface's hydrogens that its ligands have taken, and it may be bonded to more. Me is methyl and NMe₂ is dimethylamido.", "surface": "hydroxylated α-Al₂O₃(0001), with 15.3 bridging OH per nm², carrying the product of O–H* + SiMe₃(NMe₂) → O–SiMe₃* + HNMe₂. Its Si atom is bonded to one O of the face's own", "molecules": ["SiMe₃(NMe₂), (dimethylamino)trimethylsilane (DMATMS)", "TiCl₄, titanium tetrachloride"], "method": {"slab": "The slab was cut from the bulk crystal, with 4 Al–O₃–Al layers, of which the lowest is held. Each outer Al was replaced by three H. Its back is bare and relaxed. The cell has r²SCAN+rVV10's own lattice constants. For this record DFT relaxed all but the 35 held atoms of the slab's 166 (Al₄₉SiC₃H₂₉O₈₄), in a periodic cell of 12.58 by 12.58 Å at 120° (1.37 nm²) that is 25 Å high.", "dft": "Plane-wave PAW DFT in our DFT code, with a cutoff of 540 eV (around which the plane waves fade out), the Γ point alone, Gaussian smearing of 0.01 eV and a dipole correction. Each gas is one molecule in a box, at the same cutoff. Structures were converged on r²SCAN+rVV10's own forces, to 0.03 eV/Å unless a doubt says otherwise, by our optimiser, in which a learned potential only chooses the next point. Each energy is then a single point with a search for lower electronic states, magnetic ones included. The values in HSE06-D3(BJ), rev-vdW-DF2 and RPBE are such single points on r²SCAN+rVV10's structures, and not those methods' own minima or saddles. RPBE has no dispersion term, so can put a state that dispersion binds, as it does a large adsorbed molecule, far too high.", "search": "Paths were searched with the potential PET-MAD (PET-MAD-S 1.6, learned from r²SCAN without spin), with D3(BJ) added. From 2 choices of reacting atoms it relaxed 332 poses with the bonds half made, tried to climb from 60 of them to saddles, and drove the bonds from 52 other starts, and found 6 paths, repeats included. A second learned potential made 118 further searches for saddles and relaxed 200 poses of the adsorbed gas. 6 of the lowest paths were then tried in DFT. The record gives one that runs downhill from the gas if there is one, and otherwise the lowest, preferring those without side reactions. Each saddle has a negative curvature in DFT, and was followed down on both sides. A lower path, or another reaction altogether, may exist. Any barrier between the gas and the path's start wasn't searched for in DFT.", "zero_point_terms": "They are harmonic, from the vibrations of 12 atoms at and around the reacting bonds, with all the others held. Each is for r²SCAN+rVV10's own states, and needn't suit a method whose value is between others. None is given for a value whose free molecule isn't wholly among those atoms.", "warnings": "The optimiser's points go through the program's interface for dynamics, which can warn of a trajectory's energy whenever the search jumps to an unrelated structure. A real change of electronic state at a given structure shows against its single point, and is then listed as a doubt."}, "known_errors": ["This sort of step hasn't been checked against measurements. Where 17 of our saddles' energies from the gas were set against experiments, mostly for small molecules on silicon and metals, r²SCAN+rVV10 was off by 0.38 eV on average (70% of their mean size), and too low in 16. On the same structures the error was 0.30 eV (55%) in rev-vdW-DF2, 0.28 eV (51%) in RPBE.", "In 97 random steps of this kind, searched with one potential, a second search with twice the tries found a path more than 0.1 eV lower, or one with no barrier, in 16, where barriers averaged 0.9 eV. Three slower ones hadn't ended, and neither search can find a mechanism that wasn't among its routes.", "On our structures, mostly of non-metals, VASP's single points repeated 133 of r²SCAN+rVV10's barriers to 0.008 eV on average (1% of their mean size), and 159 reaction energies to 0.012 eV (1%). A finer k-mesh moved such values by under 0.01 eV on average (under 1%), and by 0.17 eV at most.", "Energies are electronic ones, extrapolated to no smearing, with no zero-point, thermal or entropy terms and no spin–orbit coupling. They hold for this slab and coverage, and the slab's size wasn't varied for this case."], "doubts": ["Some of these results are doubtful; see the notes after them."], "reacting_bonds": {"site_and_mechanism": "across the silyl group's Si–O bond", "bonds_to_form": ["Ti167–O114", "Si154–Cl168"], "bonds_to_break": ["Si154–O114"], "bonds_free_to_break_or_stay": ["Ti167–Cl168"]}, "outcome": "Two saddles were found on the path.", "values": [{"quantity": "barrier, with further reactions", "definition": "The energy of saddle 2 less that of the adsorbed complex. It's the path's largest rise from a minimum to a later saddle. It isn't that of the equation as written, since other bonds have changed too (in saddle 2, Al100–O114 and Al110–O114 parted).", "eV": {"r²SCAN+rVV10": 1.28, "HSE06-D3(BJ)": 1.17, "rev-vdW-DF2": 1.04, "RPBE": 0.36}, "agreement": "The slab's 3 methods with dispersion span 0.24 eV, or 19% of r²SCAN+rVV10's value.", "zero_point_term_to_add_eV": {"r²SCAN+rVV10": -0.02}}, {"quantity": "saddle's energy from the gas, with further reactions", "definition": "The energy of saddle 2 less that of the reactants apart. It's negative where the saddle lies below the gas's level. It isn't that of the equation as written, since other bonds have changed too (in saddle 2, Al100–O114 and Al110–O114 parted).", "eV": {"r²SCAN+rVV10": 0.69, "HSE06-D3(BJ)": 0.4, "rev-vdW-DF2": 0.51, "RPBE": 0.65}, "agreement": "The slab's 3 methods with dispersion agree on the sign, and span 0.29 eV, or 42% of r²SCAN+rVV10's value. RPBE, without dispersion, has the same sign as r²SCAN+rVV10.", "zero_point_term_to_add_eV": {"r²SCAN+rVV10": 0.0}}, {"quantity": "reverse barrier, with further reactions", "definition": "The energy of saddle 2 less that of the path's end. It's the largest such rise on the way back from the path's end. It isn't that of the equation as written, since other bonds have changed too (in saddle 2, Al100–O114 and Al110–O114 parted; in the path's end, Al100–O114 and Al110–O114 parted).", "eV": {"r²SCAN+rVV10": 0.74, "HSE06-D3(BJ)": 0.86, "rev-vdW-DF2": 0.75, "RPBE": 1.09}, "agreement": "The slab's 3 methods with dispersion span 0.12 eV, or 16% of r²SCAN+rVV10's value.", "zero_point_term_to_add_eV": {"r²SCAN+rVV10": 0.0}}, {"quantity": "largest rise, with further reactions", "definition": "Each method's own largest rise from one state to a later one, between the reactants and the products, among the states that it calculated. In r²SCAN+rVV10 it's from the adsorbed complex to saddle 2. It isn't that of the equation as written, since other bonds have changed too (in saddle 2, Al100–O114 and Al110–O114 parted).", "eV": {"r²SCAN+rVV10": 1.28, "HSE06-D3(BJ)": 1.17, "rev-vdW-DF2": 1.04, "RPBE": 0.65}, "agreement": "The slab's 3 methods with dispersion span 0.24 eV, or 19% of r²SCAN+rVV10's value.", "zero_point_term_to_add_eV": {"r²SCAN+rVV10": -0.02}}, {"quantity": "adsorption energy", "definition": "The energy of the adsorbed complex less that of the reactants apart. It's negative where the gas binds, before it reacts. Only places near the reacting sites were searched.", "eV": {"r²SCAN+rVV10": -0.59, "HSE06-D3(BJ)": -0.78, "rev-vdW-DF2": -0.53, "RPBE": 0.29}, "agreement": "The slab's 3 methods with dispersion agree on the sign, and span 0.25 eV, or 42% of r²SCAN+rVV10's value. RPBE, without dispersion, has the opposite sign to r²SCAN+rVV10.", "zero_point_term_to_add_eV": {"r²SCAN+rVV10": 0.01}}, {"quantity": "reaction energy, with further reactions", "definition": "The energy of the products apart less that of the reactants apart. It's negative where the step releases energy. The surface after was relaxed from this path's end, and may not be in its lowest form. It isn't that of the equation as written, since other bonds have changed too (in the surface after the step, Al100–O114 and Al110–O114 parted).", "eV": {"r²SCAN+rVV10": 0.59, "HSE06-D3(BJ)": 0.32, "rev-vdW-DF2": 0.37, "RPBE": -0.53}, "agreement": "The slab's 3 methods with dispersion agree on the sign, and span 0.27 eV, or 46% of r²SCAN+rVV10's value. RPBE, without dispersion, has the opposite sign to r²SCAN+rVV10."}, {"quantity": "reaction energy to the lowest product found", "definition": "The same equation's energy, to the lowest product of a separate search over sites and conformers, which a learned potential proposed and DFT relaxed. No path to that product was calculated. This case's series take this value. Its route or site, before it relaxed: across the silyl group's Si–O bond. In it O114 is bonded to Ti167, Al110 and Al100; Ti167 is bonded to O114, O121, Cl171, O128, Cl169 and Cl170.", "eV": {"r²SCAN+rVV10": -1.32, "HSE06-D3(BJ)": -1.52, "rev-vdW-DF2": -1.22, "RPBE": -1.09}, "agreement": "The slab's 3 methods with dispersion agree on the sign, and span 0.30 eV, or 23% of r²SCAN+rVV10's value. RPBE, without dispersion, has the same sign as r²SCAN+rVV10."}, {"quantity": "reaction energy before anything leaves, with further reactions", "definition": "The energy of the path's end less that of the reactants apart. It isn't that of the equation as written, since other bonds have changed too (in the path's end, Al100–O114 and Al110–O114 parted).", "eV": {"r²SCAN+rVV10": -0.05, "HSE06-D3(BJ)": -0.46, "rev-vdW-DF2": -0.24, "RPBE": -0.44}, "agreement": "The slab's 3 methods with dispersion agree on the sign, and span 0.41 eV. RPBE, without dispersion, has the same sign as r²SCAN+rVV10.", "zero_point_term_to_add_eV": {"r²SCAN+rVV10": 0.0}}, {"quantity": "desorption energy of what leaves, with further reactions", "definition": "The energy of the products apart less that of the path's end. It includes the surface's relaxation afterwards, and no barrier to it was searched for. It isn't that of the equation as written, since other bonds have changed too (in the surface after the step, Al100–O114 and Al110–O114 parted; in the path's end, Al100–O114 and Al110–O114 parted).", "eV": {"r²SCAN+rVV10": 0.65, "HSE06-D3(BJ)": 0.78, "rev-vdW-DF2": 0.61, "RPBE": -0.09}, "agreement": "The slab's 3 methods with dispersion agree on the sign, and span 0.17 eV, or 26% of r²SCAN+rVV10's value. RPBE, without dispersion, has the opposite sign to r²SCAN+rVV10."}], "notes": ["No rate is given, since the barrier or the vibrations that were calculated don't support one."], "states": {"about": "All of these are r²SCAN+rVV10's, unless a key names another method. An atom's number is its place in the cell, and a bonded neighbour is any atom within about 1.3 times the sum of the covalent radii, which at a saddle can be a mere contact. Energies count from the surface before the step, with any arriving gas far away. An imaginary wavenumber is from DFT's curvature along a direction that the optimiser's model gave, so its size is a lower limit. A slab's gap and edges are those of the whole thin slab at its k-points, surface states and underside included, so they aren't the material's own. Where a molecule has no bound empty level, its LUMO is a state of its box. The dipole is the whole cell's, and is positive where its positive end is on top.", "in_order": [{"state": "the surface before the step", "is": "a minimum", "lengths_Å": {"Si154–O114": 1.65}, "bonded_neighbours_Å": {"O114": "Si154 1.65, Al110 1.85, Al100 2.07", "Si154": "O114 1.65, C163 1.88, C159 1.88, C155 1.89"}, "bader_charges_e": {"O114": -1.7, "Si154": 3.05}, "gap_eV": {"r²SCAN+rVV10": 5.03, "HSE06-D3(BJ)": 5.72}, "band_edges_from_the_vacuum_eV": {"r²SCAN+rVV10": {"highest_filled": -5.69, "lowest_empty": -0.66}, "HSE06-D3(BJ)": {"highest_filled": -6.45, "lowest_empty": -0.73}}, "dipole_e_Å": 0.74}, {"state": "the arriving gas", "is": "a molecule of TiCl₄", "lengths_Å": {"Ti167–Cl168": 2.17}, "bonded_neighbours_Å": {"Ti167": "Cl171 2.17, Cl168 2.17, Cl169 2.17, Cl170 2.17", "Cl168": "Ti167 2.17"}, "bader_charges_e": {"Ti167": 2.03, "Cl168": -0.51}, "homo_lumo_gap_eV": {"r²SCAN+rVV10": 4.07, "HSE06-D3(BJ)": 5.11}}, {"state": "the adsorbed complex", "is": "a minimum off the path, the lowest that was found with the gas whole, which may lie at another site", "energy_eV": -0.59, "lengths_Å": {"Ti167–Cl168": 2.18, "Cl169–H142": 2.44, "Cl168–H136": 2.58}, "bonded_neighbours_Å": {"H136": "O115 0.96", "H142": "O123 0.96", "Ti167": "Cl171 2.17, Cl170 2.17, Cl168 2.18, Cl169 2.19", "Cl168": "Ti167 2.18", "Cl169": "Ti167 2.19"}, "bader_charges_e": {"H136": 0.57, "H142": 0.57, "Ti167": 2.04, "Cl168": -0.52, "Cl169": -0.52, "sum over the atoms from the gas": 0.01}, "gap_eV": {"r²SCAN+rVV10": 1.05, "HSE06-D3(BJ)": 2.23}, "dipole_e_Å": 0.73}, {"state": "the path's start", "is": "a minimum", "energy_eV": -0.58, "lengths_Å": {"Ti167–O114": 1.78, "Si154–Cl168": 3.97, "Si154–O114": 1.66, "Ti167–Cl168": 2.35}, "other_bonds_since_the_reactants": "Al100–O114 and Al110–O114 parted"}, {"state": "saddle 1", "is": "a saddle", "energy_eV": 0.16, "lengths_Å": {"Ti167–O114": 1.74, "Si154–Cl168": 3.97, "Si154–O114": 1.69, "Ti167–Cl168": 3.67}, "angles_deg": {"Si154–O114–Ti167": 150, "Cl168–Ti167–O114": 63, "O114–Si154–Cl168": 53, "Ti167–Cl168–Si154": 51}, "imaginary_wavenumber_per_cm": 54, "bonded_neighbours_Å": {"O114": "Si154 1.69, Ti167 1.74", "Si154": "O114 1.69, C155 1.85, C159 1.86, C163 1.86", "Ti167": "O114 1.74, Cl170 2.18, Cl169 2.23, Cl171 2.24", "Cl168": "none"}, "bader_charges_e": {"O114": -1.31, "Si154": 3.04, "Ti167": 2.13, "Cl168": -0.79}, "gap_eV": {"r²SCAN+rVV10": 1.47, "HSE06-D3(BJ)": 2.5}, "dipole_e_Å": -0.33, "other_bonds_since_the_reactants": "Al100–O114 and Al110–O114 parted"}, {"state": "intermediate 1", "is": "a minimum", "energy_eV": 0.11, "lengths_Å": {"Ti167–O114": 1.73, "Si154–Cl168": 4.24, "Si154–O114": 1.7, "Ti167–Cl168": 4.52}, "other_bonds_since_the_reactants": "Al100–O114 and Al110–O114 parted"}, {"state": "saddle 2", "is": "a saddle", "energy_eV": 0.69, "lengths_Å": {"Ti167–O114": 1.7, "Si154–Cl168": 2.53, "Si154–O114": 1.82, "Ti167–Cl168": 3.97}, "angles_deg": {"Si154–O114–Ti167": 157, "Cl168–Ti167–O114": 34, "O114–Si154–Cl168": 76, "Ti167–Cl168–Si154": 59}, "imaginary_wavenumber_per_cm": 79, "bonded_neighbours_Å": {"O114": "Ti167 1.70, Si154 1.82", "Si154": "O114 1.82, C155 1.86, C159 1.90, C163 1.90, Cl168 2.53", "Ti167": "O114 1.70, Cl170 2.19, Cl171 2.25, Cl169 2.26", "Cl168": "Si154 2.53"}, "bader_charges_e": {"O114": -1.19, "Si154": 2.95, "Ti167": 2.1, "Cl168": -0.73}, "gap_eV": {"r²SCAN+rVV10": 2.58, "HSE06-D3(BJ)": 3.59}, "dipole_e_Å": -0.59, "other_bonds_since_the_reactants": "Al100–O114 and Al110–O114 parted"}, {"state": "the path's end", "is": "a minimum", "energy_eV": -0.05, "lengths_Å": {"Ti167–O114": 1.64, "Si154–Cl168": 2.11, "Si154–O114": 4.57, "Ti167–Cl168": 5.61}, "bonded_neighbours_Å": {"O114": "Ti167 1.64", "Si154": "C155 1.85, C163 1.86, C159 1.86, Cl168 2.11", "Ti167": "O114 1.64, Cl170 2.24, Cl169 2.29, Cl171 2.30", "Cl168": "Si154 2.11"}, "bader_charges_e": {"O114": -0.96, "Si154": 2.94, "Ti167": 2.06, "Cl168": -0.8}, "gap_eV": {"r²SCAN+rVV10": 4.15, "HSE06-D3(BJ)": 5.5}, "dipole_e_Å": -0.47, "other_bonds_since_the_reactants": "Al100–O114 and Al110–O114 parted"}, {"state": "the surface after the step", "is": "a minimum", "lengths_Å": {"Ti167–O114": 1.64}, "bonded_neighbours_Å": {"O114": "Ti167 1.64", "Ti167": "O114 1.64, Cl170 2.22, Cl169 2.30, Cl171 2.30"}, "bader_charges_e": {"O114": -0.97, "Ti167": 2.07}, "gap_eV": {"r²SCAN+rVV10": 4.26, "HSE06-D3(BJ)": 5.47}, "band_edges_from_the_vacuum_eV": {"r²SCAN+rVV10": {"highest_filled": -7.69, "lowest_empty": -3.42}, "HSE06-D3(BJ)": {"highest_filled": -8.37, "lowest_empty": -2.9}}, "dipole_e_Å": -0.83, "other_bonds_since_the_reactants": "Al100–O114 and Al110–O114 parted"}, {"state": "the leaving gas", "is": "a molecule of SiC₃H₉Cl", "lengths_Å": {"Si154–Cl168": 2.08}, "bonded_neighbours_Å": {"Si154": "C163 1.86, C159 1.86, C155 1.86, Cl168 2.08", "Cl168": "Si154 2.08"}, "bader_charges_e": {"Si154": 2.96, "Cl168": -0.81}, "homo_lumo_gap_eV": {"r²SCAN+rVV10": 7.08, "HSE06-D3(BJ)": 7.35}}]}, "structures": {"about": "Positions in Å of the reacting groups and the atoms that hold them, with the vacuum along +z. The slab is periodic in its plane, so two bonded atoms may be printed a cell apart. The minima and saddles are r²SCAN+rVV10's.", "the path's start": "O114 1.66 6.22 15.98; Si154 0.56 7.34 16.53; C155 0.64 7.41 18.39; H156 0.40 6.44 18.84; H157 1.63 7.71 18.73; H158 -0.09 8.14 18.76; C159 1.01 8.99 15.79; H160 0.16 9.68 15.81; H161 1.39 8.88 14.77; H162 1.82 9.46 16.37; C163 -1.13 6.79 15.97; H164 -1.16 6.61 14.89; H165 -1.88 7.54 16.22; H166 -1.41 5.86 16.46; Ti167 3.11 5.20 16.09; Cl168 4.41 7.09 15.61; Cl169 1.83 3.36 15.38; Cl170 3.30 4.95 18.26; Cl171 5.05 3.94 15.43", "saddle 1": "O114 1.90 6.69 15.94; Si154 0.78 7.83 16.48; C155 0.90 7.98 18.32; H156 0.65 7.05 18.83; H157 1.91 8.27 18.62; H158 0.22 8.75 18.67; C159 1.12 9.47 15.66; H160 0.21 10.08 15.64; H161 1.52 9.31 14.66; H162 1.89 10.01 16.21; C163 -0.88 7.15 15.97; H164 -0.92 6.92 14.90; H165 -1.68 7.86 16.20; H166 -1.10 6.22 16.51; Ti167 2.97 5.35 16.27; Cl168 4.50 8.54 15.31; Cl169 1.78 3.57 15.64; Cl170 3.12 5.21 18.44; Cl171 5.03 4.96 15.50", "saddle 2": "O114 2.86 6.51 15.95; Si154 2.36 8.23 16.29; C155 2.56 8.23 18.14; H156 2.19 7.31 18.61; H157 3.62 8.33 18.41; H158 2.03 9.08 18.57; C159 2.30 10.07 15.82; H160 1.36 10.49 16.19; H161 2.35 10.20 14.74; H162 3.13 10.62 16.27; C163 0.60 7.73 15.73; H164 0.63 7.41 14.69; H165 -0.11 8.56 15.82; H166 0.22 6.89 16.30; Ti167 3.20 4.88 16.30; Cl168 4.72 8.44 15.41; Cl169 1.58 3.54 15.49; Cl170 3.20 4.61 18.47; Cl171 5.23 4.25 15.56", "the path's end": "O114 3.63 6.75 15.01; Si154 2.41 10.85 16.60; C155 2.83 10.66 18.39; H156 3.40 9.75 18.56; H157 3.42 11.51 18.76; H158 1.91 10.60 18.99; C159 1.54 12.45 16.22; H160 0.54 12.45 16.66; H161 1.44 12.65 15.15; H162 2.08 13.29 16.66; C163 1.51 9.37 15.94; H164 1.57 9.31 14.85; H165 0.46 9.40 16.25; H166 1.96 8.45 16.32; Ti167 3.54 5.43 15.98; Cl168 4.25 10.98 15.56; Cl169 1.64 4.21 15.59; Cl170 3.53 6.16 18.10; Cl171 5.38 4.11 15.59"}, "notes_on_the_results": {"doubts": ["By the path's start, Al100–O114 and Al110–O114 parted too. The equation doesn't show that, and the energies include it."]}, "run_times": ["search for the lowest product with the learned potential PET-MAD and D3(BJ), 2 runs (171 to 176 atoms): 758 to 806 s each on 16 vCPUs (AMD EPYC).", "first guesses at the step's saddles with the learned potential PET-MAD and D3(BJ), 2 runs (171 to 176 atoms): 405 to 1,283 s each on 16 vCPUs (AMD EPYC, Intel Xeon).", "relaxations with a learned potential, and not DFT, 3 runs (157 to 171 atoms): 24 to 49 s each on one shared H100.", "checks of the proposed structures with the learned potential PET-MAD and D3(BJ), 3 runs (171 to 176 atoms): 61 to 102 s each on 8 vCPUs (AMD EPYC, Intel Xeon).", "r²SCAN+rVV10 relaxation in our DFT code, with the learned potential PET-MAD choosing the steps, 15 runs (154 to 171 atoms): 35 to 126 s each on 16 vCPUs (AMD EPYC, Intel Xeon).", "r²SCAN+rVV10 single point in our DFT code, with a search for lower electronic states, 20 runs (154 to 171 atoms): 46 to 382 s each on 16 vCPUs (AMD EPYC, Intel Xeon).", "r²SCAN+rVV10 relaxation of a molecule in our DFT code, with the learned potential PET-MAD choosing the steps, 3 runs (5 to 22 atoms): 19 to 86 s each on 8 vCPUs (AMD EPYC, Intel Xeon).", "r²SCAN+rVV10 single point of a molecule in our DFT code, with a search for lower electronic states, 3 runs (5 to 22 atoms): 27 to 79 s each on 8 vCPUs (AMD EPYC, Intel Xeon).", "search for the step's paths with the learned potential PET-MAD and D3(BJ) (171 atoms): 26,507 s on 16 vCPUs (AMD EPYC).", "searches for saddles and their ends with a learned potential, and not DFT, 2 runs (171 atoms): 67 to 1,064 s each on one shared H100.", "r²SCAN+rVV10 search for saddles and their ends in our DFT code, with the learned potential PET-MAD choosing the steps, 3 runs (171 atoms): 697 to 2,965 s each on 16 vCPUs (AMD EPYC, Intel Xeon).", "rev-vdW-DF2 single point in our DFT code, with a search for lower electronic states, 2 runs (157 to 166 atoms): 37 to 60 s each on 16 vCPUs (AMD EPYC).", "RPBE single point in our DFT code, with a search for lower electronic states, 2 runs (157 to 166 atoms): 36 to 58 s each on 16 vCPUs (AMD EPYC, Intel Xeon).", "HSE06-D3(BJ) single point in our DFT code, with a search for lower electronic states (157 atoms): 237 s on 16 vCPUs (AMD EPYC).", "ωB97M-V single point in our DFT code, with a search for lower electronic states (157 atoms): 1,800 s on 16 vCPUs (Intel Xeon).", "rev-vdW-DF2 single point of a molecule in our DFT code, with a search for lower electronic states, 2 runs (5 to 14 atoms): 17 to 21 s each on 8 vCPUs (AMD EPYC).", "RPBE single point of a molecule in our DFT code, with a search for lower electronic states, 2 runs (5 to 14 atoms): 7 to 31 s each on 8 vCPUs (AMD EPYC, Intel Xeon).", "HSE06-D3(BJ) single point of a molecule in our DFT code, with a search for lower electronic states, 2 runs (5 to 14 atoms): 28 to 30 s each on 8 vCPUs (AMD EPYC).", "HSE06-D3(BJ) single point in our DFT code, with a search for lower electronic states (166 atoms): 13 s on one H200.", "rev-vdW-DF2 single points on 5 structures in our DFT code, with a search for lower electronic states (171 atoms): 596 s on 16 vCPUs (Intel Xeon).", "RPBE single points on 5 structures in our DFT code, with a search for lower electronic states (171 atoms): 263 s on 16 vCPUs (Intel Xeon).", "HSE06-D3(BJ) single points on 5 structures in our DFT code, with a search for lower electronic states (171 atoms): 1,735 s on 16 vCPUs (Intel Xeon).", "r²SCAN+rVV10 force constants by finite differences in our DFT code, 6 runs (157 to 171 atoms): 610 to 939 s each on 16 vCPUs (AMD EPYC, Intel Xeon).", "r²SCAN+rVV10 force constants by finite differences in our DFT code, 2 runs (5 to 14 atoms): 115 to 121 s each on 8 vCPUs (AMD EPYC)."]}